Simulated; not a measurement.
{"film": "CoSi2", "face": "CoSi₂(110)", "precursor": "Co(EtCp)2", "co_reactants": ["SiH3N(CH3)2"], "abbreviations": {"EtCpH": "1-ethylcyclopentadiene, C7H10", "EtCp": "ethylcyclopentadienyl, C7H9"}, "about": "A calculated cycle of thermal atomic layer deposition (ALD), in growth on one face of the film itself, so it says nothing of nucleation on another material. Its values are calculated, and use a measurement only where they say so. The precursor and the process may never have been tried, and volatility wasn't calculated. * marks an adsorbed species, (g) a gas and (s) a solid. Formulas show which atoms are joined, and no multiple bonds.", "caveat": "In rev-vdW-DF2's tests of this slab with Cl, CO and an adatom, a finer k-mesh than the energies' moved an energy of adsorption by up to 0.03 eV (1.8%), a wider cell (where the site was the same) by 0.02 eV (1.3%), and more held layers by 0.03 eV (1.8%), where the percentages are of those energies' mean size.", "series": ["Thermal ALD on CoSi₂(110) with SiH3N(CH3)2, in which the metal's precursor changes", "Thermal ALD on CoSi₂(110) from Co(EtCp)2, in which the co-reactant changes", "Thermal ALD from Co(EtCp)2 and SiH3N(CH3)2, in which the film or its face changes"], "conditions": "Co(EtCp)2 at 10 Pa for 2 s, then SiH3N(CH3)2 at 100 Pa for 10 s, each followed by 5 s in vacuum.", "method": {"slab": "The slab was cut from the crystal at rev-vdW-DF2's lattice (a = 5.349 Å), and is 7.6 Å thick, with its lowest 60% of atoms held and Co and Si outermost. In rev-vdW-DF2 its surface energy is 16% above that of the lowest face that was tried, (111), at chemical potentials midway between those of the film's equilibria with its two neighbouring solids.", "dft": "Plane-wave PAW DFT in our DFT code. Each adsorbed fragment and each step was calculated alone on a slab about 11 to 14 Å wide. Learned potentials proposed poses and paths, and rev-vdW-DF2 gave the structures and the adsorbates' harmonic vibrations. r²SCAN+rVV10, optB88-vdW and RPBE are single points on those. optB88-vdW is close kin to rev-vdW-DF2, so their agreement shows little. RPBE has no dispersion, and can leave a molecule unbound on those structures, which acts as a false barrier to its landing, so its kinetics means little for bulky precursors.", "network": "The steps were listed by rule: the loss of each ligand, the scissions of small fragments, chosen transfers of H and of ligands, and the ways to volatile products. A step outside that list may be faster. A metal complex or silane that any of our cycles doses is taken only in the pose in which it lands, even where a step makes it on the face. Some have a form that is lower by 0.2 to about 2 eV, so such a step can be far too slow. A larger ligand breaks down only by the one or two routes that a rough search with the learned potential PET-MAD found easiest, and takes H in one order. That choice matters: for one Ru precursor, adding other cycles' carbon fragments cut the growth 7 to 600 times, and the precursor's own deposition thousands of times.", "rates": "Harmonic transition-state theory, on the adsorbates' own modes less a saddle's lowest, with those under 50 cm⁻¹ raised to that, and ideal gases with their full entropy. There's no tunnelling, and equivalent paths count once. Diffusion and a molecule's landing in its adsorbed state are assumed to have no barrier. An atom joins or leaves a solid, with no barrier, as a bare adatom. On a flat face a lone one usually lies well above the solid, so the last ligand may leave more easily at a real step or island. A metal atom can also do so with one of the face's O, as at a kink, and in a further run with one halogen. Either can give etching, which may or may not be real. Where DFT's layers of a compound film's own elements, or of Al or Zn, gather into islands, atoms also pass straight between those and the solids, which can speed etching as well as growth, though a step's values are a lone adatom's. Other atoms first have to leave theirs.", "simulation": "Our own mean-field rate equations, with 15 sites a nm² and nothing fitted to measurements, ran from the clean face for up to 100 cycles. Residues can go on building up for thousands, so even a growth that isn't marked as still changing may later fall, or stop. By-products never return, one with a metal, Si or B but no C or H leaves no faster than its vapour pressure in that functional allows (where it isn't also a reactant, and the calculated solids and 100 Pa of O2 can make it up; RPBE's is often many powers of ten above the others', and can give false etching), and the face keeps its structure. In a cycle, residues stay on top and block the face, and a solid that their chemical potentials favour is only noted. The precursor was also run by itself, on the steps that all its cycles on this face share, and once more with its metal's carbides, nitrides, oxides and phosphides free to grow and one atomic layer of the film within reach. Any carbon of its own can also become graphite, with no barrier, in a third such run, and in no other. In those three its own O, and its N except on a nitride, are crowded as its other fragments are. No other solid has a surface of its own, so the model can miss the growth of an oxide that ends a real window. The cycles ended sooner only where they repeated exactly, or were very slow to integrate. Any others are marked as still changing if their deposit varied by over 5% plus 0.005 atoms a nm² in the last 30, unless they swing. A swing's mean can depend on the time steps. The metal and each calculated compound of the film's two elements can grow, with no barrier to nucleation or to mixing, though a bare metal atom reaches a compound only through its pure solid, and one atomic layer of the earlier film can react in each cycle, or in the whole of a reactant's run by itself. Many windows rest on that depth. Si or B that nothing takes up stays adsorbed, so its dose limits itself by assumption. Bare foreign adatoms that are under 1e-20 a site name no solid, unless the face also holds islands of them, or bare carbon chains.", "crowding": "A fragment's binding weakens as in DFT's layers of it, or of one with the same two or more atoms other than H, and steeply beyond the densest, which a small cell can make too sharp for a large ligand. Any other, and NH3, is raised by the layer's spreading pressure times its van der Waals footprint, and if it's volatile by at most its binding. Any attraction in DFT's layers is left out, unless single atoms gather into islands. A gas with a calculated vapour pressure counts as volatile above 1e-4 Pa, a sharp switch that can itself start or stop the growth. Only this cycle's own layers lend their curves, so another cycle on this face may crowd the same fragment differently. A molecule that may lie on top of the layer takes almost no room, so one that evaporates slowly can pile up past a layer. A metal complex's saddle is raised as its reactants are, and any other by the mean of its two sides. There are no hydrogen bonds between unlike species, so NH3 and H2O are hindered too much. In 5678 of our rev-vdW-DF2 calculations of a fragment or a saddle in a layer of another, made after this rule was chosen, the mean rise was 0.52 eV, and 0.80 eV by this rule, whose mean error was 0.50 eV (77% of the rises' mean size). 40% of those layers were of O, CO, Cl or F, and 75% on pure metals. A full layer can jam, since a step's products need their whole size in it, which can give a false lack of growth. Growth can be very sensitive to those sizes: making one residue 7% smaller cut one cycle's a hundredfold, and giving fragments that differ only in H their own sizes, in place of one, moved some onsets by over 200 K, in several functionals alike. The model also assumes that H crowds only H, that bare metal atoms crowd only each other, that a co-reactant's own O, N, halogen, Si, B, Al or Zn species crowd only each other (but for O beside a halide or oxide precursor), and that all the rest crowd each other. In DFT's layers those groups do crowd each other. The assumption stands in for a real layer's defects and for reactions on top of it, so the groups' amounts can add up to more than a real face holds. One further run has a single group. Where a layer was calculated in two cells, and its lone fragment binds more strongly in the wider one than in the narrower, that gain is left out, as is any smaller repulsion."}, "checks_against_measurements": ["This model missed our pass mark against published processes (70% of each outcome right, and temperatures within 50 K, better than guessing their median and 75% in order). So did an earlier version, whose cases guided its changes. It ran at its own doses, on flat faces, and is fitted to no case, but wasn't built blind to any. Growth counted, self-limited or not, at any temperature that the paper tried, unless one foreign solid stayed favoured. The figures are rev-vdW-DF2's. Its new cases are too few for a pass. Of 6 processes that grew the metal, it grew it in 3, but all of those are just old cases with one more dose. In 6 that grew an oxide or a nitride, it grew no metal, but nothing else either. For 7 precursors, its temperatures of decomposition were a mean 219 K from the published ones (42% of the absolute temperature; +162 K with its sign), or 120 K (23%; +40 K) if their carbon can become graphite, against 85 K for guessing their median. Many of the published ones are only upper bounds, and one is disputed. On the old cases, which are no test of the changes, it grew the metal in 19 of the 24 that did (RPBE in 4, and rev-vdW-DF2 in 2 if every adsorbate crowds every other), and wrongly in 3 of the 11 that didn't. It was off by 78 K (16%; +58 K) in 18 lowest reported temperatures of growth, against 47 K for guessing, and by 267 K (50%; +255 K) in 8 of decomposition, or 126 K (24%; +37 K) with graphite, against 86 K. Temperatures outside 50 to 650 °C count as those ends, and without graphite 9 of the 15 precursors didn't decompose below 650 °C. Most of the processes that grew the metal burn the ligands of Ru, Rh or Ir, and none confirms the model's growth from a chloride, or of a silicide or an aluminide.", "The model also missed our pass mark on published processes for Co, Cu, Ni, Pt, W and four nitrides, with no silicide or aluminide among them. They were listed beforehand, but the model was then changed after runs on closely related cycles, and a few weren't calculated. In rev-vdW-DF2 it grew the metal in 13 of 15 that did (7 if every adsorbate crowds every other, and 4 in RPBE), though two of those were only a Cu precursor's own decomposition. The count stayed at 13 until more of nitrogen's steps were added, which made it 14, but that came after these results had been seen, so the gain is no test. It grew the metal in just 2 of 12 more that had been set aside as poorer tests. It grew a conducting nitride in 2 of 10 that did, and only from 450 °C. Of 28 that gave an oxide, another nitride or nothing, it wrongly grew the conductor in 11 (4 with that crowding), and nothing in 14. With O₂ or O₃ as the only co-reactant, all 12 processes of Co, Cu, Ni and W really gave oxides, but it gave the metal in 7. It was off by a mean 122 K (23% of the absolute temperature; +89 K with its sign) in 11 lowest reported temperatures of growth, most of all on the nitrides, against 79 K for guessing their median. In 11 temperatures of decomposition, many only bounds and none on Cu or Ni, it was off by 264 K (51%; +264 K), or 135 K (26%; +84 K) with graphite, against 66 K. Those figures count as 650 °C the 2 that didn't grow below that, and the 7 that didn't decompose (1 with graphite).", "Against the tabulated enthalpies of 26 whole reactions of 12 precursors (halides, carbonyls and RuO₄), for each molecule of precursor, the mean absolute error was 1.57 eV (47% of the mean size) in rev-vdW-DF2, 1.59 (47%) in r²SCAN+rVV10, 1.94 (57%) in optB88-vdW and 1.76 (52%) in RPBE. Every one was too far uphill in every method, so the methods' spread doesn't show this error. VASP repeated three of them in all but RPBE, and was a further 0.05 to 0.36 eV uphill (2% to 13% of the error). In rev-vdW-DF2, 93 differences between them of over 0.3 eV (5.1 on average) were 15% off, and 95% had the right sign. So rev-vdW-DF2 missed our pass mark (0.5 eV and 15%). For 3 that burn two precursors' ligands, the mean absolute error was 5.53 eV (8.9% of the mean size) in rev-vdW-DF2, 4.46 (7.1%) in r²SCAN+rVV10, 5.67 (9.1%) in optB88-vdW and 4.88 (7.8%) in RPBE. So rev-vdW-DF2 missed our pass mark (the same).", "Against 15 barriers of small molecules on Ru, Rh, Ir and NiAl, derived from measurements (three are those of functionals that match molecular beams, one of them RPBE), the mean absolute error was 0.41 eV (46% of the mean size) in rev-vdW-DF2, 0.50 (55%) in r²SCAN+rVV10, 0.35 (39%) in optB88-vdW and 0.16 (18%) in RPBE. On average rev-vdW-DF2 put the 7 from the gas 0.56 eV (77%) too low, the 5 splittings on the surface 0.29 eV (31%) too low and the 3 recombinations 0.28 eV (22%) too high. In rev-vdW-DF2, 29 differences between them of over 0.2 eV (0.87 on average) were 58% off, and 86% had the right sign. So rev-vdW-DF2 missed our pass mark (0.2 eV and 25%, with differences under 50% off and 85% right in sign). RPBE met it. Trends between faces are barely tested. No measured case had a halogen, a precursor or a large ligand, or was on Mo or a silicide.", "Against 9 binding energies of H, O and small molecules on Ru, Rh and Ir, derived from measurements, the mean absolute error was 0.33 eV (29% of the mean size) in rev-vdW-DF2, 0.49 (43%) in r²SCAN+rVV10, 0.33 (29%) in optB88-vdW and 0.29 (25%) in RPBE. In rev-vdW-DF2, all of them were too strong. RPBE's error is mostly that of NH₃ and two alkanes, which it binds too weakly or not at all. In rev-vdW-DF2, 7 differences between them of over 0.2 eV (0.61 on average) were 25% off, and 100% had the right sign. So rev-vdW-DF2 missed our pass mark (0.2 eV and 25%, with differences under 50% off and 85% right in sign). Trends between faces are barely tested. No measured case had a halogen, a precursor or a large ligand, or was on Mo or a compound."], "this_network": {"fragments": 83, "steps": {"with a saddle": 120, "with no saddle on their lowest proposed path": 1, "dropped, since a fragment of theirs falls apart by itself": 1}, "layers": 16}, "how_steps_are_given": "Each functional's list is the reaction energy and the barrier (electronic, in eV), and log10 of the rate constant per second at 200, 300 and 400 °C. All are for the bare face, and count from reactants that lie apart, so crowding changes them. A rate is the constant times each reactant's coverage, and a landing's is for one site at its dose's pressure. The bonds and the prefactor are rev-vdW-DF2's, and the prefactor goes with the electronic barrier at 300 °C. The lists of fastest steps rank only scissions, chosen transfers and desorption, and not additions or most other reverse steps, which may be faster.", "cycle": {"simulation": "rev-vdW-DF2's at 400 °C", "outcome": "no growth of CoSi2, with solid C favoured", "route": "A closed route for one unit of film, which doesn't run at any useful rate. It's pieced together from the commonest steps in any of that simulation's cycles, with a preference for taking up a co-reactant and for ordinary by-products.", "net": {"reaction": "Co(EtCp)2(g) + 2 SiH3N(CH3)2(g) → CoSi2(s) + 2 cyclo[C(CCH2)CHCHCHCH](g) + 2 CH3NCH2(g) + 7 H2(g)", "electronic energy, and free energy at 200, 300 and 400 °C with each gas at 1 bar, in eV": {"rev-vdW-DF2": [7.0, 0.79, -0.25, -1.3], "r²SCAN+rVV10": [8.16, 1.95, 0.91, -0.14], "optB88-vdW": [7.16, 0.95, -0.09, -1.15], "RPBE": [6.24, 0.02, -1.01, -2.07]}, "agreement": "The functionals disagree on the sign at 300 °C, where they differ by up to 1.92 eV, or 340% of its mean size.", "by_other_methods": {"about": "Enthalpy at 298 K, partly from measurement. The gases and the solid's free atoms are in each method, in Gaussians, with rev-vdW-DF2's vibrations. The atoms condense by their elements' measured enthalpies of sublimation (CRC Handbook, 2000), and a compound forms from its elements in rev-vdW-DF2. It has no spin–orbit coupling, whose lowering of a heavy atom would put deposition further downhill. No rate or simulation uses it. Against the tabulated enthalpies of 12 reductions of gaseous halides and oxides by H₂, the mean absolute error was 0.46 eV (20% of the mean size) in ωB97M-V, 0.55 (23%) in ωB97M(2) and 0.35 (15%) in CCSD(T). So ωB97M-V missed our pass mark (0.5 eV and 15%). On the 26 reactions by which the slabs' methods were checked, the mean absolute error was 0.72 eV (21% of the mean size) in ωB97M-V, 0.85 (25%) in ωB97M(2) and 0.32 (9.4%) in CCSD(T). On the 3 that burn ligands, the mean absolute error was 1.68 eV (2.7% of the mean size) in ωB97M-V, 1.68 (2.7%) in ωB97M(2) and 0.32 (2.1%) in CCSD(T) (on the 1 that gave a value). No scored case had Rh or Ir. The double hybrid ωB97M(2) can break down on Ni and Co complexes: it gives 4.0 eV for Ni(CO)4 → Ni + 4 CO, over twice CCSD(T)'s 1.9. No scored case had Co.", "enthalpy_at_25_°C_eV": {"ωB97M-V": 6.37, "ωB97M(2)": 8.1}}}, "doses": [{"dose": "Co(EtCp)2", "sum": "Co(EtCp)2(g) + 2 Si* → CoSi2(s) + 2 cyclo[C(CCH2)CCHCHCH]* + 4 H2(g)", "steps": [{"step": "Co(EtCp)2(g) → Co(EtCp)2*", "rev-vdW-DF2": [-1.75, 0.0, 3.7, 3.7, 3.6], "r²SCAN+rVV10": [-1.74, 0.0, 3.7, 3.7, 3.6], "optB88-vdW": [-1.89, 0.0, 3.7, 3.7, 3.6], "RPBE": [-0.47, 0.0, 1.4, 0.8, 0.5]}, {"step": "Co(EtCp)2* → Co(cyclo[C(CHCH3)CHCHCHCH])(EtCp)* + H*", "rev-vdW-DF2": [0.11, 0.92, 3.9, 5.4, 6.4], "r²SCAN+rVV10": [-0.15, 0.92, 3.9, 5.4, 6.4], "optB88-vdW": [0.26, 1.03, 2.7, 4.4, 5.6], "RPBE": [1.45, 1.45, -2.8, -0.4, 1.3], "bonds_at_the_saddle": "C–H 1.57 Å", "log10_prefactor": 13.5}, {"step": "Co(cyclo[C(CHCH3)CHCHCHCH])(EtCp)* → Co(EtCp)* + cyclo[C(CHCH3)CHCHCHCH]*", "rev-vdW-DF2": [-1.92, 7.5, 8.6, 9.4], "r²SCAN+rVV10": [-2.1, 0.5, 8.7, 9.6, 10.3], "optB88-vdW": [-1.89, 0.49, 8.8, 9.7, 10.3], "RPBE": [-2.22, 0.46, 9.1, 9.9, 10.5], "bonds_at_the_saddle": "Co–C 2.64 Å", "log10_prefactor": 14.0}, {"step": "Co(EtCp)* → Co* + (EtCp)*", "rev-vdW-DF2": [-0.3, 0.36, 9.8, 10.4, 10.8], "r²SCAN+rVV10": [-0.31, 0.49, 8.4, 9.2, 9.8], "optB88-vdW": [-0.13, 0.48, 8.5, 9.3, 9.9], "RPBE": [-0.07, 0.59, 7.3, 8.3, 9.1], "bonds_at_the_saddle": "Co–C 2.79 Å", "log10_prefactor": 13.5}, {"step": "(EtCp)* → cyclo[C(CHCH3)CHCHCHCH]* + H*", "rev-vdW-DF2": [-0.24, 0.14, 10.9, 11.0, 11.0], "r²SCAN+rVV10": [-0.39, 0.07, 11.6, 11.5, 11.5], "optB88-vdW": [-0.23, 0.19, 10.4, 10.5, 10.6], "RPBE": [0.2, 0.58, 6.2, 7.0, 7.6], "bonds_at_the_saddle": "C–H 1.54 Å", "log10_prefactor": 12.2}, {"step": "cyclo[C(CHCH3)CHCHCHCH]* → cyclo[C(CCH3)CHCHCHCH]* + H*", "times": "2", "rev-vdW-DF2": [0.05, 1.08, 3.7, 5.6, 6.9], "r²SCAN+rVV10": [-0.06, 1.05, 4.1, 5.8, 7.1], "optB88-vdW": [0.06, 1.19, 2.6, 4.6, 6.1], "RPBE": [0.1, 1.15, 3.1, 5.0, 6.4], "bonds_at_the_saddle": "C–H 1.89 Å", "log10_prefactor": 15.1}, {"step": "cyclo[C(CCH3)CHCHCHCH]* → cyclo[C(CCH2)CHCHCHCH]* + H*", "times": "2", "rev-vdW-DF2": [0.59, 0.85, 4.1, 5.5, 6.6], "r²SCAN+rVV10": [0.51, 0.79, 4.7, 6.1, 7.0], "optB88-vdW": [0.68, 0.98, 2.7, 4.4, 5.6], "RPBE": [0.72, 0.97, 2.9, 4.6, 5.7], "bonds_at_the_saddle": "C–H 1.59 Å", "log10_prefactor": 13.0}, {"step": "cyclo[C(CCH2)CHCHCHCH]* → cyclo[C(CCH2)CCHCHCH]* + H*", "times": "2", "rev-vdW-DF2": [-0.05, 0.68, 7.6, 8.8, 9.6], "r²SCAN+rVV10": [-0.12, 0.68, 7.6, 8.8, 9.6], "optB88-vdW": [-0.09, 8.4, 9.4, 10.1], "RPBE": [-0.2, 0.48, 9.7, 10.5, 11.1], "bonds_at_the_saddle": "C–H 1.67 Å", "log10_prefactor": 14.8}, {"step": "2 H* → H2*", "times": "4", "rev-vdW-DF2": [0.13, 0.34, 10.7, 11.4, 11.8], "r²SCAN+rVV10": [0.29, 0.49, 9.2, 10.1, 10.7], "optB88-vdW": [0.09, 0.34, 10.7, 11.4, 11.8], "RPBE": [0.07, 0.31, 11.1, 11.7, 12.1], "bonds_at_the_saddle": "H–H 1.38 Å", "log10_prefactor": 14.4}, {"step": "H2* → H2(g)", "times": "4", "rev-vdW-DF2": [0.39, 0.39, 11.3, 11.8, 12.2], "r²SCAN+rVV10": [0.52, 0.52, 9.9, 10.7, 11.2], "optB88-vdW": [0.36, 0.36, 11.6, 12.1, 12.4], "RPBE": [0.22, 0.22, 13.0, 13.1, 13.1], "log10_prefactor": 15.3}, {"step": "Co* → Co(s)", "reaction_energy_eV": {"rev-vdW-DF2": 1.18, "r²SCAN+rVV10": 1.08, "optB88-vdW": 1.07, "RPBE": 1.26}}, {"step": "Co(s) + Si* → CoSi(s)", "reaction_energy_eV": {"rev-vdW-DF2": -1.18, "r²SCAN+rVV10": -0.94, "optB88-vdW": -1.02, "RPBE": -1.03}}, {"step": "CoSi(s) + Si* → CoSi2(s)", "reaction_energy_eV": {"rev-vdW-DF2": -0.18, "r²SCAN+rVV10": -0.16, "optB88-vdW": -0.19, "RPBE": -0.08}}]}, {"dose": "SiH3N(CH3)2", "sum": "2 cyclo[C(CCH2)CCHCHCH]* + 2 SiH3N(CH3)2(g) → 2 cyclo[C(CCH2)CHCHCHCH](g) + 2 CH3NCH2(g) + 3 H2(g) + 2 Si*", "steps": [{"step": "SiH3N(CH3)2(g) → SiH3N(CH3)2*", "times": "2", "rev-vdW-DF2": [-0.93, 0.0, 5.0, 4.9, 4.9], "r²SCAN+rVV10": [-1.09, 0.0, 5.0, 4.9, 4.9], "optB88-vdW": [-0.97, 0.0, 5.0, 4.9, 4.9], "RPBE": [0.11, 0.11, -2.1, -1.7, -1.3]}, {"step": "SiH3N(CH3)2* → SiH2N(CH3)2* + H*, with no saddle by assumption", "times": "2", "note": "Many starts of SiH3N(CH3)2* fell apart as they relaxed on the learned potential PET-MAD, so the simulation lets it split and rejoin with no saddle, beside any path that has one. DFT didn't test that.", "reaction_energy_eV": {"rev-vdW-DF2": -0.78, "r²SCAN+rVV10": -0.95, "optB88-vdW": -0.68, "RPBE": -0.63}}, {"step": "SiH2N(CH3)2* → SiHN(CH3)2* + H*", "times": "2", "rev-vdW-DF2": [0.04, 0.11, 13.0, 13.1, 13.1], "r²SCAN+rVV10": [-0.06, 0.08, 13.0, 13.1, 13.1], "optB88-vdW": [0.09, 0.15, 13.0, 13.1, 13.1], "RPBE": [-0.33, 0.0, 13.0, 13.1, 13.1], "bonds_at_the_saddle": "Si–H 2.18 Å", "log10_prefactor": 14.0}, {"step": "SiHN(CH3)2* → SiN(CH3)2* + H*", "times": "2", "rev-vdW-DF2": [-0.36, 0.18, 11.6, 11.8, 12.0], "r²SCAN+rVV10": [-0.58, 0.03, 13.0, 13.1, 13.1], "optB88-vdW": [-0.2, 0.25, 10.8, 11.2, 11.5], "RPBE": [-0.34, 0.08, 12.7, 12.8, 12.8], "bonds_at_the_saddle": "Si–H 2.28 Å", "log10_prefactor": 13.5}, {"step": "SiN(CH3)2* → N(CH3)2* + Si*", "times": "2", "rev-vdW-DF2": [0.08, 1.02, 0.7, 2.6, 3.9], "r²SCAN+rVV10": [0.09, 1.17, -0.9, 1.3, 2.8], "optB88-vdW": [-0.02, 0.94, 1.5, 3.3, 4.5], "RPBE": [0.49, 1.4, -3.3, -0.7, 1.1], "bonds_at_the_saddle": "N–Si 2.41 Å", "log10_prefactor": 11.6}, {"step": "N(CH3)2* → CH3NCH2* + H*", "times": "2", "rev-vdW-DF2": [0.29, 1.18, 1.3, 3.3, 4.7], "r²SCAN+rVV10": [0.25, 1.14, 1.8, 3.7, 5.0], "optB88-vdW": [0.23, 1.27, 0.3, 2.5, 4.0], "RPBE": [0.12, 1.19, 1.3, 3.2, 4.6], "bonds_at_the_saddle": "C–H 1.58 Å", "log10_prefactor": 13.7}, {"step": "cyclo[C(CCH2)CCHCHCH]* + H* → cyclo[C(CCH2)CHCHCHCH]*", "times": "2", "rev-vdW-DF2": [0.05, 0.73, 5.4, 6.7, 7.7], "r²SCAN+rVV10": [0.12, 0.8, 4.6, 6.2, 7.2], "optB88-vdW": [0.09, 0.7, 5.7, 7.1, 8.0], "RPBE": [0.2, 0.68, 5.9, 7.2, 8.1], "bonds_at_the_saddle": "C–H 1.67 Å", "log10_prefactor": 13.2}, {"step": "cyclo[C(CCH2)CHCHCHCH]* → cyclo[C(CCH2)CHCHCHCH](g)", "times": "2", "rev-vdW-DF2": [2.97, 2.97, -11.1, -5.7, -1.9], "r²SCAN+rVV10": [3.4, 3.4, -15.8, -9.5, -5.1], "optB88-vdW": [2.82, 2.82, -9.5, -4.4, -0.8], "RPBE": [1.23, 1.23, 7.4, 9.6, 11.1], "log10_prefactor": 20.4}, {"step": "CH3NCH2* → CH3NCH2(g)", "times": "2", "rev-vdW-DF2": [1.89, 1.89, -1.8, 1.5, 3.9], "r²SCAN+rVV10": [2.09, 2.09, -3.9, -0.2, 2.4], "optB88-vdW": [1.98, 1.98, -2.7, 0.8, 3.2], "RPBE": [1.13, 1.13, 6.4, 8.3, 9.6], "log10_prefactor": 18.2}, {"step": "2 H* → H2*", "times": "3", "values": "as above"}, {"step": "H2* → H2(g)", "times": "3", "values": "as above"}]}]}, "competing_reactions": {"fastest_steps_of_each_reactant_and_ligand": {"Co(EtCp)2*": [{"step": "Co(EtCp)2* → Co(cyclo[C(CHCH3)CHCHCHCH])(EtCp)* + H*", "values": "as above"}, {"step": "Co(EtCp)2* → Co(EtCp)2(g)", "rev-vdW-DF2": [1.75, 1.75, 1.6, 4.6, 6.7], "r²SCAN+rVV10": [1.74, 1.74, 1.7, 4.7, 6.8], "optB88-vdW": [1.89, 1.89, 0.2, 3.4, 5.7], "RPBE": [0.47, 0.47, 13.0, 13.1, 13.1], "log10_prefactor": 20.0}, {"step": "Co(EtCp)2* + H* → Co(EtCp)* + EtCpH*", "note": "Its top is the highest of several saddles.", "rev-vdW-DF2": [-1.86, 1.65, -3.8, -0.9, 1.1], "r²SCAN+rVV10": [-2.09, 1.51, -2.3, 0.3, 2.2], "optB88-vdW": [-1.77, 1.67, -4.1, -1.1, 0.9], "RPBE": [-0.87, 2.05, -8.1, -4.4, -1.9], "bonds_at_the_saddle": "Co–C 2.01 Å, C–H 2.88 Å", "log10_prefactor": 13.6}], "SiH3N(CH3)2*": [{"step": "SiH3N(CH3)2* → SiH2N(CH3)2* + H*, with no saddle by assumption", "values": "as above"}, {"step": "SiH3N(CH3)2* → SiH2N(CH3)2* + H*", "note": "Its top is the highest of several saddles.", "rev-vdW-DF2": [-0.78, 0.11, 11.1, 11.3, 11.4], "r²SCAN+rVV10": [-0.95, 0.19, 10.2, 10.5, 10.8], "optB88-vdW": [-0.68, 0.08, 11.4, 11.5, 11.6], "RPBE": [-0.63, 0.07, 11.6, 11.7, 11.7], "bonds_at_the_saddle": "Si–H 1.52 Å", "log10_prefactor": 12.3}, {"step": "SiH3N(CH3)2* → SiH3N(CH3)2(g)", "rev-vdW-DF2": [0.93, 0.93, 9.0, 10.5, 11.5], "r²SCAN+rVV10": [1.09, 1.09, 7.3, 9.1, 10.3], "optB88-vdW": [0.97, 0.97, 8.5, 10.1, 11.2], "RPBE": [-0.11, 0.0, 13.0, 13.1, 13.1], "log10_prefactor": 18.7}], "(EtCp)*": [{"step": "(EtCp)* → cyclo[C(CHCH3)CHCHCHCH]* + H*", "values": "as above"}, {"step": "(EtCp)* → CH3CH2CCHCHCHCH*", "rev-vdW-DF2": [0.03, 0.79, 4.5, 5.8, 6.8], "r²SCAN+rVV10": [-0.14, 0.57, 6.8, 7.8, 8.4], "optB88-vdW": [0.09, 0.91, 3.1, 4.7, 5.9], "RPBE": [0.34, 0.97, 2.5, 4.2, 5.4], "bonds_at_the_saddle": "C–C 2.11 Å", "log10_prefactor": 12.8}]}, "the_precursor_alone": {"about": "One dose and purge of the precursor on the clean face at 400 °C, in rev-vdW-DF2's simulation.", "gases_given_off_less_taken_up_per_nm2": {"H2(g)": 6.6, "Co(EtCp)2(g)": -1.2, "cyclo[C(CHCH3)CHCHCHCH](g)": 0.012}, "left_on_each_nm2": {"Si*": 7.0, "Co*": 3.9, "cyclo[CCCHCHCH]*": 1.6, "CCC*": 0.89, "cyclo[C(CCH2)CCHCHCH]*": 0.82, "C2*": 0.17}, "one_of_its_routes": "Co(EtCp)2(g) → Co* + 2 cyclo[C(CCH2)CCHCHCH]* + 4 H2(g)", "steps": [{"step": "Co(EtCp)2(g) → Co(EtCp)2*", "values": "as above"}, {"step": "Co(EtCp)2* → Co(cyclo[C(CHCH3)CHCHCHCH])(EtCp)* + H*", "values": "as above"}, {"step": "Co(cyclo[C(CHCH3)CHCHCHCH])(EtCp)* → Co(EtCp)* + cyclo[C(CHCH3)CHCHCHCH]*", "values": "as above"}, {"step": "Co(EtCp)* → Co* + (EtCp)*", "values": "as above"}, {"step": "(EtCp)* → cyclo[C(CHCH3)CHCHCHCH]* + H*", "values": "as above"}, {"step": "cyclo[C(CHCH3)CHCHCHCH]* → cyclo[C(CCH3)CHCHCHCH]* + H*", "times": "2", "values": "as above"}, {"step": "cyclo[C(CCH3)CHCHCHCH]* → cyclo[C(CCH2)CHCHCHCH]* + H*", "times": "2", "values": "as above"}, {"step": "cyclo[C(CCH2)CHCHCHCH]* → cyclo[C(CCH2)CCHCHCH]* + H*", "times": "2", "values": "as above"}, {"step": "2 H* → H2*", "times": "4", "values": "as above"}, {"step": "H2* → H2(g)", "times": "4", "values": "as above"}]}, "by_thermodynamics": {"about": "Each reactant's most favourable overall reaction by itself or with the film, whatever its rate, among the calculated solids and this network's gases, by rev-vdW-DF2's free energy at 300 °C.", "Co(EtCp)2": {"reaction": "15 CoSi2(s) + Co(EtCp)2(g) → 16 CoSi(s) + 14 SiC(s) + 9 H2(g)", "electronic energy, and free energy at 200, 300 and 400 °C with each gas at 1 bar, in eV": {"rev-vdW-DF2": [-6.59, -11.88, -12.59, -13.29], "r²SCAN+rVV10": [-6.33, -11.62, -12.33, -13.03], "optB88-vdW": [-7.06, -12.35, -13.06, -13.76], "RPBE": [-2.45, -7.74, -8.45, -9.15]}, "agreement": "The functionals agree on the sign at 300 °C, where they differ by up to 4.61 eV, or 40% of its mean size."}, "SiH3N(CH3)2": {"reaction": "7/4 CoSi2(s) + SiH3N(CH3)2(g) → 1/4 Si3N4(s) + 7/4 CoSi(s) + 2 SiC(s) + 9/2 H2(g)", "electronic energy, and free energy at 200, 300 and 400 °C with each gas at 1 bar, in eV": {"rev-vdW-DF2": [-1.85, -4.07, -4.39, -4.71], "r²SCAN+rVV10": [-1.9, -4.12, -4.44, -4.76], "optB88-vdW": [-1.97, -4.19, -4.51, -4.83], "RPBE": [-0.74, -2.96, -3.28, -3.61]}, "agreement": "The functionals agree on the sign at 300 °C, where they differ by up to 1.23 eV, or 30% of its mean size."}}, "decomposition_in_the_gas": {"method": "Single points in Gaussian bases in our DFT code, on PBE0-D3(BJ) structures, for the single steps that a search with the learned potential OrbMol-v2 found likeliest. Saddles have transition-state theory's rates, and bonds that break without one a ceiling, from rejoining at every collision. The rates are for 10 Pa of the vapour in 100 Pa of N2, and are forward ones alone, so less is lost where the products rejoin. Surfaces, chains and routes of several steps aren't counted, and can be far faster. Against 5 measured rates of silanes' and aluminium alkyls' eliminations at high pressure, the rates were off by a mean factor of 18.1 in ωB97M-V, 19.8 in PBE0-D3(BJ) and 86.0 in r²SCAN-D4. As free-energy barriers, in ωB97M-V, 8 differences between them of over 0.2 eV (0.68 on average) were 29% off, and 100% had the right sign. So ωB97M-V missed our pass mark (tenfold, with differences under 50% off and 85% right in sign). No transition metal's rate was checked, nor the slowing at low pressure. These rates aren't in the simulation.", "Co(EtCp)2": {"fastest_at_400_°C": "Co(EtCp)2 → Co(cyclo[C(CH2)CHCHCHCH])(EtCp) + CH3", "doubts": ["Some of these results are doubtful; see the notes after them."], "log10 of a ceiling on the calculated channels' forward rate per second at 200, 300 and 400 °C": {"ωB97M-V": [-14.2, -8.6, -4.6], "PBE0-D3(BJ)": [-12.2, -7.0, -3.3], "r²SCAN-D4": [-6.2, -2.0, 0.9], "ωB97M(2)": [-1.8, 1.6, 4.0]}, "notes_on_the_results": {"doubts": ["The energy of Co(EtCp)2 → Co(cyclo[C(CH2)CHCHCHCH])(EtCp) + CH3 by ωB97M(2) lies 40 kJ/mol outside the other functionals' 238 to 310 (all electronic). Either side may be wrong."]}}, "SiH3N(CH3)2": {"fastest_at_400_°C": "SiH3N(CH3)2 → SiHN(CH3)2 + H2", "log10 of the calculated channels' forward rate per second at 200, 300 and 400 °C": {"ωB97M-V": [-14.8, -9.8, -6.3], "PBE0-D3(BJ)": [-13.4, -8.7, -5.3], "r²SCAN-D4": [-12.9, -8.3, -4.9], "ωB97M(2)": [-15.8, -10.6, -7.0], "CCSD(T)": [-15.0, -10.0, -6.5]}}}}, "simulated_growth": {"about": "Simulated every 25 °C. Growth is the metal's atoms a nm² in the last cycle, and counts from 0.15. It's unlimited, as in chemical vapour deposition, if it's over 30 or if a dose of the precursor by itself still deposits over a quarter as much after 200 to 1,900 s of it, on the shared steps, which lack any traps or routes that this cycle's add. That deposit may then still be changing, by tenfold or more. What one reactant deposits otherwise is named at about that share, and etching is a net loss of the metal. Such rates assume an endless supply of gas. Self-limited growth needn't be saturated, since the cycle may clear the residues that stop a reactant by itself. A window is where growth is self-limited, the metal's share of the deposit is within 9 at.% of the film's, the precursor doesn't go on depositing with its residues, and no foreign solid is named. One is named only if it's favoured at the end of every dose (in unlimited growth, of the precursor's), among the elements and the incomplete set of compounds, nearly all binary, that were calculated. The face also has to hold over one atom a nm² of each of its foreign elements, even if only in whole ligands, so a solid may be favoured within a window too. Of several, the one that gains most for each of its atoms is named, though another may be more stable. All four functionals put every checked deposition from a halide, a carbonyl or RuO4 too far uphill, by about half of its enthalpy's mean size, so a lack of growth, or etching, may be false even where they agree.", "doubt": "Any metal from the precursor by itself grows at this compound face's rates, though it would soon cover the face, so such growth may be false. The precursor's carbon has no sink in the model's main runs, so any that stays shuts the face, and limits the growth by assumption. A lack of deposition by the precursor alone, or a window's upper end, is therefore no sign that it's stable. In the other limit, if its carbon can also become graphite with no barrier, which may be too easy, the precursor alone first goes on depositing at 400 °C in rev-vdW-DF2. Only bare C atoms and chains become graphite, so any other fragments can jam the face, and delay that by over 100 K.", "rev-vdW-DF2": {"outcomes": {"50 to 650 °C": "no growth of CoSi2, with solid C favoured"}, "°C": [100, 150, 200, 250, 300, 350, 400], "Co in a cycle": [0, 0, 0, 0, 0, 0, 0], "Si in a cycle": [0.0089, 0, 0, 0, 0, 0, 0], "Co from the precursor alone, with no sink for its carbon": [0, 0, 0, 0, 0, 0, 0], "Co from the precursor alone, if its residues can form solids, and its carbon graphite, with no barrier": [0, 0, 0, 0, 0.0054, 0.017, 0.19], "still_changing_in_the_last_cycle": "100 °C", "C left in broken ligands by its first dose": [17, 17, 17, 17, 17, 17, 17], "at_400_°C_where_the_cycles_give_no_growth": {"left_on_each_nm2": {"Si*": 15, "CHCHCCC*": 1.9, "cyclo[CCCHCHCH]*": 1.5, "CCC*": 0.41}, "most_limiting_step": "None was confirmed. Making SiH3N(CH3)2* → SiH2N(CH3)2* + H* ten times faster both ways raises the growth a few cycles later from 3.2e-08 to 1.5e-07, the most of 26 tried that pile up no residue, but that gain fades. Over the last 20 of 200 more cycles the mean growth is 5.1e-09 with that haste, and 8e-09 without. No other step was followed so long."}}, "r²SCAN+rVV10": {"outcomes": {"50 °C": "no growth of CoSi2, with solid Si3N4 favoured", "75 to 200 °C": "no growth of CoSi2, with solid C favoured", "225 to 650 °C": "no growth of CoSi2, with solid SiC favoured"}, "°C": [100, 150, 200, 250, 300, 350, 400], "Co in a cycle": [0, 0, 0, 0, 0, 0, 0], "Si in a cycle": [0, 0, 0, 0, 0, 0, 0], "Co from the precursor alone, with no sink for its carbon": [0, 0, 0, 0, 0, 0, 0], "Co from the precursor alone, if its residues can form solids, and its carbon graphite, with no barrier": [0, 0, 0, 0, 0, 0.036, 0.63], "still_changing_in_the_last_cycle": "100 °C", "C left in broken ligands by its first dose": [17, 17, 17, 17, 17, 17, 17], "at_400_°C_where_the_cycles_give_no_growth": {"left_on_each_nm2": {"Si*": 15, "CHCHCCC*": 2.8, "CCC*": 0.81, "C2*": 0.27}, "most_limiting_step": "Co(EtCp)2* → Co(cyclo[C(CHCH3)CHCHCHCH])(EtCp)* + H*, in the dose and purge of Co(EtCp)2. Its barrier on the bare face is 0.92 eV. Made ten times faster both ways, it raises the growth a few cycles later from -2.7e-07 to 2.6e-06, the most of 39 tried that pile up no residue. Over the last 20 of 200 more cycles the mean growth is 1e-05 with that haste, and 6.2e-06 without."}}, "optB88-vdW": {"outcomes": {"50 to 425 °C": "no growth of CoSi2, with solid C favoured", "450 °C": "no growth of CoSi2, with solid SiC favoured", "475 to 500 °C": "no growth of CoSi2, with solid C favoured", "525 to 650 °C": "no growth of CoSi2, with solid C favoured; the precursor by itself deposits more if its residues can form Co3C (which is unstable to its elements at 300 °C, and so stands for an impure film)"}, "°C": [100, 150, 200, 250, 300, 350, 400], "Co in a cycle": [0, 0, 0, 0, 0, 0, 0], "Si in a cycle": [0, 0, 0, 0, 0, 0, 0], "Co from the precursor alone, with no sink for its carbon": [0, 0, 0, 0, 0, 0.014, 0], "Co from the precursor alone, if its residues can form solids, and its carbon graphite, with no barrier": [0, 0, 0, 0, 0.022, 0.026, 0.11], "still_changing_in_the_last_cycle": "525 °C", "C left in broken ligands by its first dose": [17, 17, 17, 17, 17, 17, 17], "at_400_°C_where_the_cycles_give_no_growth": {"left_on_each_nm2": {"Si*": 15, "cyclo[CCCHCHCH]*": 1.8, "CHCHCCC*": 1.6, "CCC*": 0.29}, "most_limiting_step": "C2H2* → C2H2(g), in the dose and purge of SiH3N(CH3)2. Its barrier on the bare face is 2.56 eV. Made ten times faster both ways, it raises the growth a few cycles later from 2e-07 to 2.2e-05, the most of 32 tried that pile up no residue. Over the last 20 of 200 more cycles the mean growth is 0.00014 with that haste, and 3.4e-07 without."}}, "RPBE": {"outcomes": {"50 °C": "no growth of CoSi2", "75 °C": "no growth of CoSi2, with solid SiC favoured", "100 °C": "no growth of CoSi2, with solid Si3N4 favoured", "125 to 425 °C": "no growth of CoSi2, with solid C favoured", "450 to 650 °C": "no growth of CoSi2"}, "°C": [100, 150, 200, 250, 300, 350, 400], "Co in a cycle": [0.045, 0, 0.0072, 0, 0, 0, 0], "Si in a cycle": [0.091, 0, 0.014, 0.0074, 0.006, 0.0057, 0.0056], "Co from the precursor alone, with no sink for its carbon": [0, 0, 0, 0, 0, 0, "etches all within reach"], "Co from the precursor alone, if its residues can form solids, and its carbon graphite, with no barrier": [0, 0, 0, 0, 0, 0, 0], "still_changing_in_the_last_cycle": "75 to 100 and 200 to 250 °C", "C left in broken ligands by its first dose": [0, 0, 0, 0, 0, 0, 0], "at_400_°C_where_the_cycles_give_no_growth": {"left_on_each_nm2": {"Si*": 15, "Co*": 1.9, "CCC*": 0.33, "C2*": 0.16}, "most_limiting_step": "None was confirmed. Making SiH3N(CH3)2* → SiH2N(CH3)2* + H* ten times faster both ways raises the growth a few cycles later from 0.0026 to 0.016, the most of 13 tried that pile up no residue, but that gain fades. Over the last 20 of 200 more cycles the mean growth is 0.0013 with that haste, and 0.00098 without. No other step was followed so long."}}, "rev-vdW-DF2, if every adsorbate crowds every other": {"50 to 75 °C": "no growth of CoSi2", "100 to 175 °C": "no growth of CoSi2, with solid C favoured", "200 °C": "no growth of CoSi2, with solid Si3N4 favoured", "225 to 250 °C": "no growth of CoSi2", "275 °C": "no growth of CoSi2, with solid SiC favoured", "300 to 325 °C": "no growth of CoSi2, with solid C favoured", "350 °C": "no growth of CoSi2", "375 to 650 °C": "no growth of CoSi2, with solid C favoured"}}, "one_simulated_cycle": {"about": "Cycle 100 of rev-vdW-DF2's simulation at 400 °C, on each nm². Only the largest amounts are given.", "doses": [{"dose": "Co(EtCp)2", "gases_given_off_less_taken_up": {}, "left_after_its_purge": {"Si*": 15, "CHCHCCC*": 1.9, "cyclo[CCCHCHCH]*": 1.5, "CCC*": 0.41}, "change_in_solids": {}}, {"dose": "SiH3N(CH3)2", "gases_given_off_less_taken_up": {}, "left_after_its_purge": {"Si*": 15, "CHCHCCC*": 1.9, "cyclo[CCCHCHCH]*": 1.5, "CCC*": 0.41}, "change_in_solids": {}}]}, "simulated_window_up_to_400_°C": {"rev-vdW-DF2": "none", "r²SCAN+rVV10": "none", "optB88-vdW": "none", "RPBE": "none", "agreement": "No functional has one.", "rev-vdW-DF2, if every adsorbate crowds every other": "none"}}